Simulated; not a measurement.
{"formula": "Rb3TlCl6", "space_group": "P2_1/c", "property": "spin–orbit splittings at the band edges", "method": {"name": "r²SCAN with spin–orbit coupling", "program": "dft", "known_error": "In our tests on 11 semiconductors with no atom heavier than tellurium, r²SCAN's split-off energies were typically 5% under the measured ones (in Carrier and Wei, arXiv:cond-mat/0403409), while its gaps are usually too narrow, and its spin splittings have had only one test against measurement (Sakano et al., arXiv:1205.3005)."}, "notes": ["The bands, and so the gap, were made self-consistent with spin–orbit coupling, with no atom moved.", "The crystal has an inversion, which with time reversal keeps every level twofold, so no band's spins are split.", "The remaining notes are on the crystal's structure and ground state.", "The gap of a halide in r²SCAN+rVV10 is typically 25 to 35% too narrow, by our tests."], "structure": {"cell": {"a": 13.186, "b": 7.868, "c": 12.403, "beta": 107.83}, "sites": [["Rb", "4e", 0.0952, 0.0486, 0.3588], ["Rb", "4e", 0.316, 0.5642, 0.2623], ["Rb", "4e", 0.3176, 0.0697, 0.1166], ["Tl", "2a", 0, 0, 0], ["Tl", "2d", 0.5, 0, 0.5], ["Cl", "4e", 0.099, 0.2227, 0.6076], ["Cl", "4e", 0.1228, 0.4985, 0.376], ["Cl", "4e", 0.1276, 0.6907, 0.6509], ["Cl", "4e", 0.3464, 0.7012, 0.0064], ["Cl", "4e", 0.348, 0.2086, 0.3932], ["Cl", "4e", 0.4987, 0.6404, 0.8075]], "relaxed_in": "r²SCAN+rVV10", "starting_structure": "a measured one from the Crystallography Open Database"}, "values": {"r²SCAN_gap_without_the_coupling_eV": 2.79, "r²SCAN_gap_with_the_coupling_eV": 2.79, "valence_top_at": "Γ", "conduction_bottom_at": "Γ", "valence_spin_splitting_meV": 0, "valence_spin_splitting_coefficient_α_eV_Å": 0, "conduction_spin_splitting_meV": 0, "conduction_spin_splitting_coefficient_α_eV_Å": 0}, "ground_state": {"method": "r²SCAN+rVV10", "program": "dft", "energy_above_hull_meV_per_atom": 0, "magnetic_order": "none"}, "notes_on_the_results": {"notes": ["Without the coupling, neither edge is a threefold level that lies clear of the other bands, so no split-off energy is given."]}, "run_times": {"this_property": ["r²SCAN single point, 2 runs (40 atoms): 9 s (12 k-points) and 20 s (36 k-points) on 16 vCPUs (AMD EPYC).", "r²SCAN single point with band energies, 2 runs (40 atoms, 12 k-points): 23 s (bands at 11 k-points) and 37 s (bands at 34 k-points) on 16 vCPUs (AMD EPYC).", "r²SCAN+SOC single point with band energies (40 atoms, 12 k-points, with a search for the band edges over many further k-points): 73 s on 16 vCPUs (AMD EPYC).", "Together these used 43 vCPU-minutes."]}}